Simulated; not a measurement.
{"formula": "Ba2OI2", "space_group": "Ibam", "property": "phonon spectrum", "method": {"name": "harmonic phonons by finite displacements in r²SCAN+rVV10", "program": "The DFT code for the forces and phonopy 4.13 for the interpolation, with our own scripts for the force constants and sums", "known_error": "In our tests of r²SCAN on insulators without moments, the highest optical frequency at Γ, without any longitudinal shift, was typically 1.3% from the measured one (91 crystals) and the entropy at 298 K 1.2% (62), with nine in ten within about 6 and 4%, but one soft polar mode was 30% too low."}, "notes": ["The force constants are from frozen waves at 5 distinct wavevectors, on a superlattice that is at least 13 Å across.", "The LO–TO splitting is from Born charges and ε∞ found by perturbation theory with r²SCAN.", "The sums over the modes are given whether or not the crystal survives to each temperature, and leave out anharmonicity and thermal expansion.", "An instability between the calculated wavevectors could be missed, as could a weak one to a uniform strain.", "The Debye temperature is that of a Debye spectrum with the same mean frequency, and can lie far from the usual one, which rests on the sound waves.", "The dispersion's lines are in the reciprocal axes of the conventional cell, and run from Γ up to the wave that doubles the primitive cell. A point with * is interpolated, which is least sure for the lowest branches, and can make a real mode imaginary. At ζ = 0 the longitudinal modes have their shift for that direction.", "Wavevectors q are in the reciprocal axes of the conventional cell. After ≡ comes the shortest equivalent one.", "The values leave out spin–orbit coupling.", "The remaining notes are on the crystal's structure and ground state.", "The gap in r²SCAN+rVV10 is typically 20 to 30% too narrow, by our tests.", "With spin–orbit coupling a gap in r²SCAN+rVV10 is usually too narrow, so it needn't be nearer the real one than the gap without."], "values": {"has_imaginary_modes": false, "highest_frequency_cm-1": 399, "optical_frequencies_at_gamma_cm-1": [51, 53, 54, 55, 57, 63, 69, 72, 72, 72, 74, 74, 75, 88, 88, 92, 92, 93, 124, 133, 154, 245, 255, 282, 328, 338, 390], "frequencies_at_zone_boundary_cm-1": {"q = (0, 0, 1) ≡ (0, 1, 0)": [17, 17, 23, 47, 47, 52, 58, 61, 66, 67, 75, 76, 77, 77, 79, 79, 87, 87, 88, 92, 92, 120, 133, 157, 245, 254, 282, 341, 381, 399], "q = (1/2, 1/2, 0)": [30, 32, 34, 41, 44, 51, 55, 55, 63, 64, 68, 71, 78, 82, 83, 85, 86, 86, 90, 91, 95, 133, 133, 159, 244, 255, 282, 328, 370, 389], "q = (1/2, 0, 1/2)": [37, 37, 43, 43, 54, 54, 55, 55, 62, 62, 70, 70, 75, 75, 79, 79, 88, 88, 90, 90, 107, 107, 154, 154, 260, 260, 323, 323, 356, 356], "q = (0, 1/2, 1/2)": [38, 38, 45, 45, 53, 53, 55, 55, 59, 59, 73, 73, 77, 77, 80, 80, 84, 84, 90, 90, 105, 105, 148, 148, 260, 260, 323, 323, 369, 369]}, "dispersion_cm-1": {"(ζ, 0, 0)": {"ζ = 0": [0, 0, 0, 51, 53, 55, 57, 57, 63, 69, 72, 72, 72, 74, 75, 88, 88, 90, 92, 92, 100, 124, 133, 154, 245, 255, 282, 338, 381, 390], "ζ = 1/2*": [26, 34, 35, 41, 47, 49, 51, 55, 58, 69, 69, 71, 79, 82, 83, 85, 86, 89, 90, 91, 93, 131, 133, 159, 244, 255, 282, 331, 367, 389], "ζ = 1": [17, 17, 23, 47, 47, 52, 58, 61, 66, 67, 75, 76, 77, 77, 79, 79, 87, 87, 88, 92, 92, 120, 133, 157, 245, 254, 282, 341, 381, 399]}, "(0, ζ, 0)": {"ζ = 0": [0, 0, 0, 51, 53, 54, 55, 57, 65, 69, 72, 72, 73, 74, 74, 75, 88, 88, 92, 93, 112, 124, 133, 154, 245, 255, 282, 328, 383, 390], "ζ = 1/2*": [12, 12, 34, 36, 50, 53, 55, 61, 69, 69, 70, 70, 74, 74, 77, 80, 86, 88, 92, 94, 104, 122, 133, 155, 245, 254, 282, 335, 382, 394], "ζ = 1": [17, 17, 23, 47, 47, 52, 58, 61, 66, 67, 75, 76, 77, 77, 79, 79, 87, 87, 88, 92, 92, 120, 133, 157, 245, 254, 282, 341, 381, 399]}, "(0, 0, ζ)": {"ζ = 0": [0, 0, 0, 51, 53, 54, 55, 57, 63, 69, 72, 72, 74, 74, 75, 87, 88, 88, 92, 92, 93, 124, 133, 154, 245, 255, 328, 338, 371, 390], "ζ = 1/2*": [30, 38, 44, 49, 51, 53, 54, 58, 64, 66, 68, 72, 72, 77, 79, 81, 84, 86, 88, 93, 101, 107, 147, 150, 259, 261, 322, 325, 358, 380], "ζ = 1": [17, 17, 23, 47, 47, 52, 58, 61, 66, 67, 75, 76, 77, 77, 79, 79, 87, 87, 88, 92, 92, 120, 133, 157, 245, 254, 282, 341, 381, 399]}}, "density_of_states": {"bin_width_cm-1": 20, "percent_of_modes": [1, 7, 19, 22, 18, 6, 2, 6, 0, 0, 0, 0, 6, 1, 1, 1, 5, 2, 3, 2]}, "mean_frequency_cm-1": 123, "mean_frequency_by_element_cm-1": {"Ba": 90, "O": 305, "I": 65}, "debye_temperature_of_the_mean_frequency_K": 236, "widest_gap_cm-1": 85, "branch_groups": [{"branches": 24, "range_cm-1": [0, 159], "kinetic_energy_percent": {"I": 50, "Ba": 49}}, {"branches": 2, "range_cm-1": [244, 262], "kinetic_energy_percent": {"O": 98}}, {"branches": 4, "range_cm-1": [282, 399], "kinetic_energy_percent": {"O": 95}}], "zero_point_energy_meV_per_atom": 22.9, "vibrational_free_energy_meV_per_atom": {"50 K": 21, "100 K": 13, "200 K": -18, "298 K": -60, "600 K": -232, "1000 K": -520}, "vibrational_entropy_J_per_K_mol_atoms": {"50 K": 10.1, "100 K": 21.6, "200 K": 36.2, "298 K": 45.5, "600 K": 62.5, "1000 K": 75.2}, "isochoric_heat_capacity_J_per_K_mol_atoms": {"50 K": 13.7, "100 K": 19.1, "200 K": 22.7, "298 K": 23.8, "600 K": 24.6, "1000 K": 24.8}, "isochoric_specific_heat_at_298_K_J_per_g_K": 0.219, "mean_on_site_force_constant_N_per_m": {"Ba": 85, "O": 92, "I": 35}, "rms_displacement_along_one_axis_at_298_K_Å": {"Ba": 0.132, "O": 0.127, "I": 0.148}, "rms_displacement_along_one_axis_at_0_K_Å": {"Ba": 0.043, "O": 0.064, "I": 0.048}, "rms_displacement_by_axis_at_298_K_Å": {"Ba": {"a": 0.147, "b": 0.133, "c": 0.113}, "O": {"a": 0.135, "b": 0.135, "c": 0.109}, "I": {"a": 0.157, "b": 0.15, "c": 0.135}}}, "structure": {"cell": {"a": 7.445, "b": 14.012, "c": 6.794}, "sites": [["Ba", "8j", 0.174, 0.094, 0], ["O", "4a", 0, 0, 0.25], ["I", "8j", 0.1607, 0.3499, 0]], "relaxed_in": "r²SCAN+rVV10", "starting_structure": "a calculated one from the Materials Project"}, "ground_state": {"method": "r²SCAN+rVV10", "program": "dft", "energy_above_hull_meV_per_atom": 0, "magnetic_order": "none"}, "notes_on_the_results": {"notes": ["The optical frequencies at Γ are without the shift of the longitudinal modes, which takes none above the highest.", "The zone's boundary is listed only where a wave doubles the cell. The softest mode there has 63% of its kinetic energy on Ba and 34% on I, and moves the atoms mostly along a."]}, "run_times": {"this_property": ["r²SCAN+rVV10 single point (10 atoms, 4×4×4 k-mesh): 15 s on 4 vCPUs (AMD EPYC).", "r²SCAN+rVV10 single point, 41 runs: from 10 s (10 atoms, 4×4×4 k-mesh) to 24 s (20 atoms, 32 k-points) on 16 vCPUs (AMD EPYC), summing to 12 min.", "r²SCAN DFPT permittivity and Born charges with their ground state (10 atoms, 32 k-points, further k-points of its own for the field's response): 14 s on 16 vCPUs (AMD EPYC).", "phonopy, phonon spectrum and thermal properties from given force constants (10 atoms): 4 s on 4 vCPUs (Intel Xeon).", "phonopy, phonon density of states from given force constants (10 atoms): 3 s on 4 vCPUs (AMD EPYC).", "phonopy, phonon dispersion from given force constants (10 atoms): 3 s on 4 vCPUs (Intel Xeon).", "Together these used 3.3 vCPU-hours."]}}